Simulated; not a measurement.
{"step": "SiHCl3* → SiHCl2* + Cl*", "face": "TaSi₂(10-12)", "about": "Part of a network of reactions for the thermal atomic layer deposition of TaSi2 on itself. The slab was cut from the crystal at rev-vdW-DF2's lattice (a = 4.800, c = 6.586 Å), and is 7.6 Å thick, with its lowest 52% of atoms held and Si outermost. In rev-vdW-DF2 it had the lowest surface energy of 24 endings of 6 low-index faces that aren't polar, each in its smallest cell, at chemical potentials midway between those of the film's equilibria with its two neighbouring solids. In rev-vdW-DF2's tests of this slab with Cl, CO and an adatom, a finer k-mesh than the energies' moved an energy of adsorption by up to 0.009 eV (0.6%), a wider cell (where the site was the same) by 0.01 eV (0.7%), and more held layers by 0.06 eV (3.8%), where the percentages are of those energies' mean size.", "method": "Plane-wave PAW DFT in our DFT code. rev-vdW-DF2 made the structures and vibrations, from starts that learned potentials proposed, and r²SCAN+rVV10, optB88-vdW and RPBE are single points on those structures. optB88-vdW is close kin to rev-vdW-DF2, so their agreement shows little, and RPBE has no dispersion, so it binds large fragments too weakly. A star marks what is adsorbed. Each fragment is alone in its cell on a clean face, where a film that grows is crowded and rough. Energies are electronic, with no zero-point energy unless they say so. The slab is Ta27Si60, with its lowest 45 atoms held, in a cell of 1.53 nm² by 25 Å, with a dipole correction. Its k-mesh is 2×2 shifted for structures and 3×3 shifted for energies, which are extrapolated from a Gaussian smearing of 0.2 eV. Each energy had a search for lower electronic states. rev-vdW-DF2's also tested for a magnet, and the other methods have spin only where it found one. Wavenumbers are with the slab held still, so by the reduced mass the stretch of a bond to one of its atoms is too low, by up to about half where that atom is much the lighter. Reactants and products are each at their lowest found, and apart, from runs that aren't among those timed here. For a metal complex that any cycle doses, a whole silane, H2, O2, O3 and N2O, that is only among the forms in which it lands from the gas. Free molecules and solids were relaxed in rev-vdW-DF2 too, in cells and meshes of their own, and each method has one cutoff for them and the slab. Atoms count as bonded within 1.22 times the sum of their covalent radii plus 0.1 Å, and hollows of different stacking aren't told apart.", "search": "The learned potential PET-MAD began 36 scans and 80 guesses with the bonds half made, and refined the lowest, which it also tried at 24 other places. Another learned potential climbed from 32 copies of the lowest tops. DFT tried 3 of the lowest paths, and a lower one may exist. Moves between sites and conformers are taken to be faster than the step. One calculator jumped between all these structures, which is the likely cause of any warning on its trajectory's energy.", "known_errors": ["Against 15 barriers of small molecules on Ru, Rh, Ir and NiAl, derived from measurements (three are those of functionals that match molecular beams, one of them RPBE), the mean absolute error was 0.41 eV (46% of the mean size) in rev-vdW-DF2, 0.50 (55%) in r²SCAN+rVV10, 0.35 (39%) in optB88-vdW and 0.16 (18%) in RPBE. On average rev-vdW-DF2 put the 7 from the gas 0.56 eV (77%) too low, the 5 splittings on the surface 0.29 eV (31%) too low and the 3 recombinations 0.28 eV (22%) too high. In rev-vdW-DF2, 29 differences between them of over 0.2 eV (0.87 on average) were 58% off, and 86% had the right sign. So rev-vdW-DF2 missed our pass mark (0.2 eV and 25%, with differences under 50% off and 85% right in sign). RPBE met it. Trends between faces are barely tested. No measured case had a halogen, a precursor or a large ligand, or was on Mo or a silicide.", "A random 162 steps were searched again on PET-MAD alone, about three times as hard and from another seed. In rev-vdW-DF2 its top was over 0.1 eV lower (about 14% of a typical barrier) in 24, and that much higher in 11. Only 10 of the lower ones were converged saddles that lead to the products, and those were at most 0.5 eV lower.", "As a test of the program alone, VASP made r²SCAN+rVV10 single points on the same structures for 1099 steps of smaller fragments without spin. Its barriers differed from our DFT code's by a mean 0.004 eV (0.6% of their mean size), and by at most 0.03."], "outcome": "The top is a saddle that was converged on DFT's forces, with a negative curvature along its mode. DFT relaxations from its two sides gave the structures before and after it. Those could stop at 0.05 eV/Å, so either may be a shelf and no true minimum.", "top_above_the_reactants_eV": {"r²SCAN+rVV10": 0.54, "optB88-vdW": 0.54, "RPBE": 0.64}, "top_above_the_free_molecule_eV": {"r²SCAN+rVV10": 0.13, "optB88-vdW": 0.03, "RPBE": 0.86, "signs": "too near zero to tell"}, "reaction_energy_eV": {"rev-vdW-DF2": -0.98, "r²SCAN+rVV10": -1.08, "optB88-vdW": -0.84, "RPBE": -0.5, "range": "0.58 eV, 68% of their mean size (0.24 eV without RPBE)", "signs": "agree"}, "rates": {"about": "By transition-state theory, at kT/h over the highest in free energy of the top and the two sides, with no tunnelling, diffusion or count of equivalent paths. Where two fragments meet, a constant is per site, and is to be multiplied by both coverages. The adsorbate's atoms vibrate harmonically on a rigid slab, with imaginary modes and those under 50 cm⁻¹ raised to that, which understates the entropy of what is loosely bound.", "°C": [200, 300, 400], "forward": {"rev-vdW-DF2_zero_point_change_to_the_top_eV": -0.04, "rev-vdW-DF2_prefactor_over_the_top_at_300_°C_per_s": "6.2e+11", "log10_rate_constant_per_s": {"rev-vdW-DF2": [7.3, 8.1, 8.7], "r²SCAN+rVV10": [6.5, 7.4, 8.1], "optB88-vdW": [6.5, 7.4, 8.1], "RPBE": [5.4, 6.5, 7.3], "range": [1.9, 1.6, 1.4], "range_without_RPBE": [0.8, 0.7, 0.6]}}, "backward": {"rev-vdW-DF2_zero_point_change_to_the_top_eV": -0.01, "rev-vdW-DF2_prefactor_over_the_top_at_300_°C_per_s": "6.8e+12", "log10_rate_constant_per_s": {"rev-vdW-DF2": [-2.5, 0.2, 2.1], "r²SCAN+rVV10": [-4.3, -1.3, 0.9], "optB88-vdW": [-1.7, 0.9, 2.7], "RPBE": [0.7, 2.9, 4.4], "range": [5.0, 4.2, 3.5], "range_without_RPBE": [2.6, 2.2, 1.8]}}, "from_the_gas": {"about": "Of an ideal gas that is trapped at every collision, and then either leaves or takes this step, on 15 sites a nm².", "collisions_per_site_and_s_at_10_Pa": [6900.0, 6300.0, 5800.0], "log10_chance_per_collision": {"rev-vdW-DF2": [-5.0, -4.7, -4.5], "r²SCAN+rVV10": [-5.7, -5.3, -5.0], "optB88-vdW": [-4.6, -4.4, -4.2], "RPBE": [-13.6, -11.8, -10.5], "range": [9.0, 7.4, 6.3], "range_without_RPBE": [1.1, 0.9, 0.8]}}}, "in_rev-vdW-DF2": {"apart": {"SiHCl3*": "no bond to the slab", "Cl*": "Cl to 1 Si and 1 Ta", "SiHCl2*": "Si to 1 Si and 1 Ta; H to 1 Ta"}, "along_the_path": {"before": {"eV_against_the_top_on_the_structures_mesh": -0.39, "parting_Si2–Cl4_Å": 2.04, "bonded": "no bond to the slab"}, "top": {"eV_against_the_top_on_the_structures_mesh": 0.0, "parting_Si2–Cl4_Å": 2.25, "bonded": "Si to 1 Si; Cl to 1 Ta"}, "after": {"eV_against_the_top_on_the_structures_mesh": -0.92, "parting_Si2–Cl4_Å": 3.42, "bonded": "Si to 1 Si; Cl to 1 Si and 1 Ta"}}, "at_the_top": {"bonds_to_the_slab_Å": {"Si2–Si(s)": [2.59], "Cl4–Ta(s)": [2.68]}, "own_bonds_Å": {"Cl1–Si2": 2.1, "Si2–H3": 1.5, "Si2–Cl4": 2.25, "Si2–Cl5": 2.1}, "bader_charge_e": -0.31, "bader_charges_e": {"Cl1": -0.72, "Si2": 2.42, "H3": -0.6, "Cl4": -0.69, "Cl5": -0.72}, "work_function_eV": {"clean": 4.94, "with_it": 5.41}, "d_band_centre_of_the_bonded_atoms_when_clean_eV": 0.62, "largest_move_of_a_slab_atom_Å": 0.14, "wavenumbers_cm-1": "39i 17 42 60 83 96 169 201 242 284 438 464 592 804 2042", "structure_Å": "Cl1 0.00 0.00 4.47; Si2 -0.06 -0.70 2.49; H3 1.36 -0.38 2.10; Cl4 -1.56 0.89 1.95; Cl5 -0.61 -2.68 2.88; Si(s) -0.33 -1.29 -0.02; Ta(s) -1.96 0.70 -0.70"}}, "notes": ["SiHCl3* is taken as it lands from the gas, with no full bond from its Si to the slab. A form with one may be much lower, and may be the one in which it lands on another face.", "In RPBE the reactant lies above the free molecule at this structure, so that method's rates here mean little."], "run_times": ["a search for a fragment's poses with the learned potential PET-MAD (92 atoms): 491 s on 16 vCPUs (AMD EPYC).", "a search for a step's saddles with the learned potential PET-MAD (92 atoms): 4,410 s on 16 vCPUs (AMD EPYC).", "rev-vdW-DF2 search for a saddle and its ends in our DFT code, with the learned potential PET-MAD choosing the steps, 3 runs (92 atoms): 778 to 7,913 s each on 16 vCPUs (AMD EPYC).", "rev-vdW-DF2 relaxation of a slab in our DFT code (87 atoms): 36 s on 16 vCPUs (AMD EPYC).", "rev-vdW-DF2 single point on a slab in our DFT code, with a search for lower electronic states, 3 runs (87 to 92 atoms): 24 to 498 s each on 16 vCPUs (AMD EPYC).", "r²SCAN+rVV10 single point on a slab in our DFT code, with a search for lower electronic states, 2 runs (87 to 92 atoms): 135 to 309 s each on 16 vCPUs (AMD EPYC).", "optB88-vdW single point on a slab in our DFT code, with a search for lower electronic states, 2 runs (87 to 92 atoms): 43 to 122 s each on 16 vCPUs (AMD EPYC).", "RPBE single point on a slab in our DFT code, with a search for lower electronic states, 2 runs (87 to 92 atoms): 48 to 59 s each on 16 vCPUs (AMD EPYC).", "searches for saddles and their ends with a learned potential, and not DFT (92 atoms): 7 s on one shared H100.", "rev-vdW-DF2 relaxation of a held top in our DFT code, with the learned potential PET-MAD choosing the steps (92 atoms): 145 s on 16 vCPUs (AMD EPYC).", "rev-vdW-DF2 force constants of an adsorbate by finite differences in our DFT code (92 atoms): 649 s on 16 vCPUs (AMD EPYC)."]}